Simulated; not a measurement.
{"formula": "Ca4As3", "space_group": "Pbam", "property": "effective masses", "method": {"name": "r²SCAN+rVV10 without spin–orbit coupling or phonons, as the bare bands' conductivity masses, averaged over each edge's carriers at 300 K", "program": "Our DFT code and BoltzTraP2 26.3.1", "known_error": "In our tests against HSE06 with spin–orbit coupling, r²SCAN's mean masses were 8% off for the electrons of 12 semiconductors and 13% off for the holes of nine, which were mostly too light."}, "notes": ["A carrier's mass is the harmonic mean over directions.", "The distance to the next band is the least at one k-point, among the states within 0.1 eV of the edge.", "Coordinates of k are in the reciprocal axes of the conventional cell."], "caution": "The crystal's structure or ground state is in some doubt; see the notes after the results.", "structure": {"cell": {"a": 11.48, "b": 12.018, "c": 10.346}, "sites": [["Ca", "4e", 0, 0, 0.1852], ["Ca", "4g", 0.1014, 0.2929, 0], ["Ca", "4g", 0.2261, 0.5766, 0], ["Ca", "4h", 0.1247, 0.1365, 0.5], ["Ca", "8i", 0.0938, 0.7357, 0.2725], ["Ca", "8i", 0.1762, 0.4338, 0.3235], ["As", "4f", 0, 0.5, 0.1218], ["As", "4g", 0.1394, 0.8571, 0], ["As", "4h", 0.0388, 0.5975, 0.5], ["As", "4h", 0.1354, 0.8864, 0.5], ["As", "8i", 0.1631, 0.1763, 0.2335]], "relaxed_in": "r²SCAN+rVV10", "starting_structure": "a measured one from the Crystallography Open Database"}, "values": {"electron_mass_mₑ": 0.59, "electron_masses_by_direction_mₑ": {"along c": 0.21, "along a": 4.6, "along b": 5.2}, "electron_density_of_states_mass_mₑ": 1.3, "effective_density_of_conduction_states_at_300_K_per_cm3": 3.9e+19, "conduction_bottom_at": "zone-boundary point k = (0, 0, 0.5)", "distance_to_the_next_conduction_band_eV": 0.0, "hole_mass_mₑ": 0.8, "hole_masses_by_direction_mₑ": {"along a": 0.4, "along c": 1.5, "along b": 1.6}, "hole_density_of_states_mass_mₑ": 0.9, "effective_density_of_valence_states_at_300_K_per_cm3": 2.1e+19, "valence_top_at": "Γ", "distance_to_the_next_valence_band_eV": 0.11}, "ground_state": {"method": "r²SCAN+rVV10", "program": "our DFT code", "energy_above_hull_meV_per_atom": 0, "magnetic_order": "none"}, "notes_on_the_results": {"notes": ["The remaining notes are on the crystal's structure and ground state.", "An estimate puts this formula's other structure higher. It rests on a stored DFT result in ABINIT's r²SCAN, shifted by a fit to the scale of our DFT code's r²SCAN+rVV10. Only the shift depends on a structure that a learned potential relaxed.", "At its size, the gap in r²SCAN+rVV10 is typically 20 to 40% too narrow, by our tests, and can be under half the real one."]}, "run_times": {"this_property": ["Our DFT code, r²SCAN+rVV10 single point with band energies, 6 runs (56 atoms, 3×3×3 k-mesh): from 40 s (bands at 12 k-points) to 9.1 min (bands at 320 k-points) on 16 vCPUs (AMD EPYC), summing to 32 min.", "BoltzTraP2, band interpolation and Boltzmann transport (56 atoms, 10 bands, 562 irreducible k-points): 5 s on 4 vCPUs (AMD EPYC).", "Together these used 8.6 vCPU-hours."]}}